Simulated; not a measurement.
{"formula": "Ca2Au2Pb", "space_group": "P4/mbm", "property": "Bader charges", "method": {"name": "r²SCAN, with Bader's analysis of the density", "program": "our DFT code", "known_error": "In our tests on over 100 crystals, our DFT code's and VASP's mean charges of an element differed by 0.01 e in the median, and by about 0.3 e at most, in perchlorates, where our DFT code's match a calculation with all the electrons."}, "notes": ["A Bader charge is not an oxidation state: in a salt it's usually smaller, and in an alloy it also counts how the atoms share the space.", "Our own script averages the atoms' charges, and gives any maximum of the density on a bond between two like atoms of a non-metal or metalloid to those atoms.", "Electrons between the atoms, as in an electride, count as an atom's unless the density has a maximum there.", "The values leave out spin–orbit coupling."], "values": {"mean_charges_e": {"Ca": 1.41, "Au": -1.18, "Pb": -0.46}, "mean_basin_volumes_Å3": {"Ca": 13.9, "Au": 30.9, "Pb": 35.0}}, "structure": {"cell": {"a": 8.086, "c": 3.808}, "sites": [["Ca", "4g", 0.1738, 0.6738, 0], ["Au", "4h", 0.3771, 0.8771, 0.5], ["Pb", "2b", 0, 0, 0.5]], "relaxed_in": "r²SCAN", "starting_structure": "a measured one from the Crystallography Open Database"}, "ground_state": {"method": "r²SCAN", "program": "our DFT code", "energy_above_hull_meV_per_atom": 0, "magnetic_order": "none"}, "run_times": {"this_property": ["Our DFT code, r²SCAN single point with Bader charges (10 atoms, 350 k-points): 28 s on 4 vCPUs (AMD EPYC)."]}}